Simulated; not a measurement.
{"molecule": "FeI(CO)", "what": "The cross section and rate for the ionisation of carbonyliodoiron by electrons, with its polarisability, in the gas", "formula": "CFeIO", "ligands": {"CO": "carbonyl"}, "about": "Each species is calculated as one molecule in vacuum, in its lowest form found. Molecules are chosen to fill series, and some have never been made.", "series": ["The ions of MI(CO), in the gas", "The ions of Fe(CO)X, in the gas", "The ions of FeIₙ(CO), in the gas", "The ions of FeI(CO)ₙ, in the gas"], "method": {"structure": "The lowest form found of the neutral, a quartet, from starts that the learned potential OrbMol-v2 proposed. It was relaxed in ωB97X-D3(BJ), in PySCF.", "cross_section": "The binary-encounter-Bethe (BEB) model of Kim and Rudd (Phys. Rev. A 50, 3954), a formula with no fitted constant, on the binding and kinetic energies of Hartree–Fock orbitals from PySCF 2.15.1. Those are in def2-TZVP. The level with the largest share (92%) of the orbital that ωB97X-D3(BJ)'s ion lacks is moved to ωB97M-V's vertical ionisation energy, as is any that lies above that, and the others keep Hartree–Fock's energies, which are often too deep. The rates depend strongly on those levels, so they're rougher than the peak. It's the total over all the ions that a collision gives, but leaves out excitation followed by autoionisation. Orbitals of like energies are listed together. Atoms beyond Ne have that basis uncontracted, and SBKJC core potentials, after Huo and Kim (Chem. Phys. Lett. 319, 576). Ionisation from those cores is left out.", "on_G₀W₀'s_levels": "The same sum, on ωB97X-D3(BJ)'s orbitals in that basis, with their binding energies from PySCF's G₀W₀ (density-fitted, by analytic continuation), and with no level moved. Each estimates a band of the photoelectron spectrum, without spin–orbit coupling, though beyond about 20 eV a real band often breaks up into satellites. Levels that DFT puts deeper than 40 eV only keep DFT's energies, and are marked so. A level's make-up is Löwdin's, in the free atoms' orbitals. Each spin has levels of its own, which only roughly stand for the ion's multiplets.", "dipole_and_polarisability": "ωB97M-V without its VV10 term, in PySCF, with all electrons in x2c-TZVPPall and diffuse functions. The polarisability is the electronic part alone, from the dipole in small static fields."}, "checks_against_measurements": ["On 1 measured peak cross section of a transition metal's compound, BEB on Hartree–Fock's levels is off by 0.30 Å² (2.0%), but that is too few to judge. BEB on G₀W₀'s levels is off by 9.7%.", "The rates, and the cross sections away from the peak, aren't checked.", "On 23 measured first photoelectron bands of transition metals' compounds (mostly closed shells), G₀W₀ is off by a mean of 0.25 eV (2.6%) and at most 0.7 eV, which passes the limit of 5% that was set beforehand. Their deeper levels aren't checked.", "On 16 measured polarisabilities (of hydrides, halides, three metallocenes and OsO4), ωB97M-V is off by a mean of 0.31 Å³ (3.6%), which passes the limit of 6% that was set beforehand, as do its trends. It had no case like this one, so this counts as unchecked."], "vertical_ionisation_energy_eV": {"ωB97M-V": 8.44, "PBE0-D3(BJ)": 8.33, "r²SCAN-D4": 8.37, "B2GP-PLYP-D3(BJ)": 8.79, "CCSD(T)": 8.39}, "Hartree–Fock_orbitals_[binding_eV,kinetic_eV,electrons]": [[8.7, 76.1, 2, "moved to the ionisation energy"], [9.6, 16.0, 2], [10.3, 54.7, 2], [10.8, 16.4, 2], [14.8, 115.6, 1], [16.3, 122.9, 2], [17.6, 116.8, 2], [18.2, 49.0, 1], [18.3, 55.3, 2], [18.3, 197.3, 2], [19.0, 104.4, 1], [21.9, 69.6, 1], [22.5, 66.9, 1], [23.4, 11.6, 1], [23.4, 16.2, 1], [41.3, 77.8, 2], [69.1, 102.3, 3], [80.5, 105.0, 3], [110.4, 55.7, 1], [120.0, 56.6, 1], [309.6, 436.2, 2], [562.2, 794.4, 2]], "BEB_cross_section_Å²": {"10 eV": 0.252, "12 eV": 1.23, "15 eV": 2.77, "20 eV": 4.84, "30 eV": 7.79, "50 eV": 10.1, "70 eV": 10.5, "100 eV": 10.3, "200 eV": 8.43, "500 eV": 5.18, "1000 eV": 3.21}, "its_peak": {"eV": 74, "Å²": 10.6}, "BEB_rate_coefficient_for_Maxwellian_electrons_m³_per_s": {"kT = 2 eV": {"value": 5.5e-16, "with_the_methods'_highest_and_lowest_ionisation_energies": [5.1e-16, 5.7e-16]}, "kT = 3 eV": {"value": 3.6e-15, "with_the_methods'_highest_and_lowest_ionisation_energies": [3.5e-15, 3.7e-15]}, "kT = 5 eV": {"value": 1.9e-14, "with_the_methods'_highest_and_lowest_ionisation_energies": [1.9e-14, 1.9e-14]}, "kT = 10 eV": {"value": 8.4e-14, "with_the_methods'_highest_and_lowest_ionisation_energies": [8.3e-14, 8.5e-14]}}, "on_G₀W₀'s_levels": {"G₀W₀_levels_[binding_eV,kinetic_eV,electrons,make-up]": [[8.4, 71.4, 2, "57% I 5p, 31% Fe 3d"], [9.0, 26.8, 2, "92% I 5p"], [9.5, 89.7, 2, "52% Fe 3d, 41% I 5p"], [10.1, 34.0, 1, "69% I 5p"], [10.3, 17.6, 1, "86% I 5p"], [11.0, 129.9, 1, "62% Fe 3d"], [11.2, 163.5, 2, "88% Fe 3d"], [12.3, 193.0, 2, "100% Fe 3d"], [16.4, 52.6, 1, "28% C 2s, 27% C 2p"], [16.5, 67.1, 1, "25% O 2p, 23% C 2p"], [16.7, 55.0, 4, "66% O 2p, 30% C 2p"], [19.8, 68.6, 2, "48% O 2p, 23% C 2s"], [20.0, 11.9, 2, "92% I 5s"], [35.7, 79.0, 2, "57% O 2s"], [61.8, 102.5, 3, "100% Fe 3p", "DFT's"], [66.2, 104.0, 3, "100% Fe 3p", "DFT's"], [97.3, 55.6, 1, "98% Fe 3s", "DFT's"], [101.4, 56.2, 1, "98% Fe 3s", "DFT's"], [283.6, 435.4, 2, "99% C 1s", "DFT's"], [526.0, 793.7, 2, "100% O 1s", "DFT's"]], "BEB_cross_section_Å²": {"10 eV": 0.404, "12 eV": 1.47, "15 eV": 3.09, "20 eV": 5.38, "30 eV": 8.75, "50 eV": 11.4, "70 eV": 11.9, "100 eV": 11.7, "200 eV": 9.7, "500 eV": 5.99, "1000 eV": 3.73}, "its_peak": {"eV": 76, "Å²": 12.0}, "BEB_rate_coefficient_for_Maxwellian_electrons_m³_per_s": {"kT = 2 eV": 6.7e-16, "kT = 3 eV": 4.2e-15, "kT = 5 eV": 2.2e-14, "kT = 10 eV": 9.5e-14}, "agreement": "Its first level, at 8.38 eV, is 2% below ωB97M-V's vertical ionisation energy without its spin–orbit shift. Its peak is 13% above that on Hartree–Fock's levels, and its rate at kT = 3 eV is 16% above theirs."}, "in_ωB97M-V": {"dipole_moment_D": 3.45, "mean_polarisability_Å³": 13.3}, "atoms_in_ωB97X-D3(BJ)_Å": "Fe 0.000 0.000 0.000; I -1.570 -1.806 -0.642; C 1.175 1.334 0.482; O 1.901 2.158 0.781", "run_times": ["ωB97X-D3(BJ) relaxations of a neutral species, with its vibrations, and its single points in four functionals and with spin–orbit coupling, and its ions at that structure, its Hartree–Fock orbitals and its dipole in small fields, in PySCF (4 atoms): 1,137 s on 4 vCPUs (Intel Xeon).", "ωB97X-D3(BJ) single points of a neutral and its cation, with the neutral's Hartree–Fock orbitals and G0W0 levels, in PySCF (4 atoms): 81 s on 4 vCPUs (Intel Xeon)."]}